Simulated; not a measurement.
{"formula": "GeTe", "space_group": "Fm-3m", "property": "the electronic and static permittivities, Born charges and optical vibrations at Γ", "method": {"name": "the dielectric response, starting from the crystal as relaxed in revPBE", "program": "our DFT code", "run_in": "revPBE", "as_run": ["Our DFT code calculated the response to a field and the vibrations at Γ by perturbation theory in revPBE, for the relaxed crystal."], "by_quantity": ["birefringence: revPBE, of the electrons alone, at long wavelengths; in size", "refractive index: revPBE, of the electrons alone, at long wavelengths"], "in_general": "Perturbation theory gives the electronic permittivity and, except in most magnets, the Born charges. Where it can't take the ground state's functional, another stands in. Harmonic vibrations give the ions' part. Against measurements, r²SCAN's electronic permittivity was typically 5% off (HSE06's 2%), at worst 31% high or 66% low, and the top frequency 3%. Across 120 crystals, r²SCAN's static permittivity was typically 4% off below 20, and 21% above. Our DFT code gives the electrons' response and force constants. A repeat uses VASP. Our own scripts take slopes where runs give only forces or Berry phases, impose symmetry and sum rules, find the modes, and apply Gonze and Lee's formulas.", "caveats": ["In our tests r²SCAN's ε∞ was 7% above measurement in GaAs, but 29% in Cu₂O, whose band edge has d states.", "At room temperature the crystal is rhombohedral, so a measurement may be of that form and not of this one."]}, "notes": ["Our DFT code calculated the response to a field and the vibrations at Γ by perturbation theory in revPBE, for the relaxed crystal."], "caution": "Some of these results are doubtful; see the notes after them.", "structure": {"cell": {"a": 6.056}, "sites": [["Ge", "4a", 0, 0, 0], ["Te", "4b", 0.5, 0.5, 0.5]], "relaxed_in": "revPBE", "starting_structure": "a calculated one from the Materials Project"}, "values": {"electronic_permittivity": 71.11, "static_permittivity": null, "refractive_index": 8.433, "birefringence": 0, "lowest_optical_vibration_at_Γ_in_cm⁻¹": -103, "highest_vibration_at_Γ_without_the_longitudinal_shift_in_cm⁻¹": -103, "highest_vibration_at_Γ_with_the_longitudinal_shift_in_cm⁻¹": 112}, "notes_on_the_results": {"notes": ["Electronic permittivity ε∞, with the ions held: 71.11. Well below the gap and above the vibrations, the mean gives a refractive index of 8.433. In revPBE, whose gaps are usually too narrow, the least direct gap is only 0.43 eV, so the index and the figures that follow from it may be too large. In our tests r²SCAN's ε∞ was 7% above measurement in GaAs, but 29% in Cu₂O, whose band edge has d states.", "Born charges in e, as means over directions: Ge +9.27, Te −9.27.", "The static permittivity is too unsure to count as a result. A vibration at Γ is imaginary, at 103i cm⁻¹, so in revPBE the crystal would distort, unless zero-point motion or heat holds it. The ions' response holds only at a minimum. Moving the atoms along the vibration at 103i cm⁻¹ would lower the space group to I4mm, R3m or Imm2, or further, depending on how its components are combined. From the electrons and the real vibrations alone, the static permittivity would be 71.1.", "Optical vibrations at Γ, without the longitudinal shift, in cm⁻¹: 103i* (×3). Those marked * are infrared-active. With the field that a long polar wave brings, the highest frequency in any direction is 112 cm⁻¹."], "on_the_method": {"caveats": ["In revPBE, whose gaps are usually too narrow, the least direct gap is only 0.43 eV, so the index and the figures that follow from it may be too large.", "The static permittivity is too unsure to count as a result. A vibration at Γ is imaginary, at 103i cm⁻¹, so in revPBE the crystal would distort, unless zero-point motion or heat holds it."]}}, "run_times": {"this_calculation": ["Our DFT code, revPBE DFPT Γ-point phonons, permittivity and Born charges with their ground state (2 atoms, 9×9×9 k-mesh, 16×16×16 non-uniform k-mesh for the field's response in a reduced basis): 78 s on 4 vCPUs (Intel Xeon)."]}}